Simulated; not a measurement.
{"formula": "Au2HfIn", "space_group": "Fm-3m", "property": "surface energy and work function", "of": {"face": "(1 1 0)", "termination": "Au2HfIn, with Au2HfIn at 2.38 Å beneath it as cut"}, "method": {"name": "r²SCAN on a slab", "program": "dft", "known_error": "In our r²SCAN tests, work functions were 0.2 eV too low on average and up to 0.7 (37 faces of 16 crystals), and five elements' mean surface energies within 21% of measurement; compounds' are untested."}, "notes": ["The surface stress is rough: in our test on one face of a metal, it went from 0.8 to 1.9 N/m with the mesh and the thickness.", "The cut breaks 12.5 Au–Au (3.37 Å), 12.5 Au–Hf (2.92 Å), 12.5 Au–In (2.92 Å) and 12.5 Hf–In (3.37 Å) bonds per nm², for the two new faces together.", "The slab is bare and stoichiometric. A learned potential (PET-OMat) chose its cut and starting positions, from which r²SCAN relaxed it. A reconstruction may have been missed, and no other thickness was tried.", "The values leave out spin–orbit coupling."], "values": {"surface_energy_J_per_m2": 1.12, "work_function_eV": 4.61, "tensile_surface_stress_averaged_over_directions_N_per_m": 3.1, "outer_atoms_move_out_from_slab_middle_A": {"Au": 0.03, "Hf": -0.19, "In": 0.29}}, "structure": {"cell": {"a": 6.736}, "sites": [["Au", "8c", 0.25, 0.25, 0.25], ["Hf", "4a", 0, 0, 0], ["In", "4b", 0.5, 0.5, 0.5]], "relaxed_in": "r²SCAN", "starting_structure": "a calculated one from the Materials Project", "slab": {"atoms": 28, "thickness_A": 16.7, "surface_cell": {"a": 4.76, "b": 6.74, "gamma": 90.0}}}, "ground_state": {"method": "r²SCAN", "program": "dft", "energy_above_hull_meV_per_atom": 66, "magnetic_order": "none"}, "run_times": {"this_property": ["The learned potential PET-OMat, first guess at the structure, which DFT may not use (4 atoms): 9 s on 4 vCPUs (AMD EPYC).", "The learned potential PET-OMat, screening and relaxations of candidate slabs, 3 runs (at most 112 atoms): from 28 s (1 face) to 57 s (8 faces) on 16 vCPUs, summing to 2.0 min.", "r²SCAN relaxation in a fixed cell, 4 runs (cell with vacuum): from 25 s (16 atoms, 64 k-points, 4 steps) to 1.9 min (40 atoms, 32 k-points, 5 steps) on 16 vCPUs (AMD EPYC), summing to 4.4 min.", "r²SCAN single point, 6 runs: from 21 s (16 atoms, 144 k-points, cell with vacuum) to 76 s (28 atoms, 108 k-points, cell with vacuum) on 16 vCPUs (AMD EPYC), summing to 4.9 min.", "r²SCAN single point, 2 runs (4 atoms): 34 s (2,448 k-points) and 74 s (3,024 k-points) on 4 vCPUs (AMD EPYC).", "Together these used 3.1 vCPU-hours.", "These runs were for 4 cuts of its faces together."]}}